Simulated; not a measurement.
{"formula": "ZnGa12Al7", "space_group": "R-3", "property": "relaxed structure and formation energy", "method": {"name": "r²SCAN", "program": "dft", "known_error": "On alloys and other crystals with few anions or none in our tests, it missed measured formation enthalpies by 0.05 eV per atom and volumes by 1.5% on average. Its competing phases and elements may have used any of our builds. Put on one zero, their energies agreed within 0.13 meV per atom in nine of ten, but about one magnetic run in fifty ended in another state."}, "notes": ["DFT took every step of the relaxation. No distortion of lower symmetry was looked for, except any that an order of spins or orbitals brings, so the crystal may be unstable against one.", "The hull is built from a list of measured and predicted phases of these elements, in the same method. Most of those were relaxed by a learned potential and then loosely by DFT, which in a few left the potential's cell as it was.", "The states at the Fermi level are averaged over about 0.1 eV.", "A label such as Ga1 counts that element's sites, in the structure's order.", "The formation energy is relative to hcp Zn, α-Ga and fcc Al.", "Our list of phases has no other structure of this formula, so none was compared."], "caution": "Some of these results are doubtful; see the notes after them.", "structure": {"cell": {"a": 11.601, "c": 9.145}, "sites": [["Zn", "3a", 0, 0, 0], ["Ga", "18f", 0.0438, 0.2538, 0.4246], ["Ga", "18f", 0.0561, 0.5491, 0.6544], ["Al", "3b", 0, 0, 0.5], ["Al", "18f", -0.0043, 0.8575, 0.2479]], "relaxed_in": "r²SCAN", "before_relaxation": {"source": "a calculated one from the Alexandria database", "space_group": "R-3", "cell": {"a": 11.904, "c": 8.966}, "sites": [["Zn", "3a", 0, 0, 0], ["Ga", "18f", 0.0235, 0.2479, 0.4278], ["Ga", "18f", 0.06, 0.5721, 0.6337], ["Al", "3b", 0, 0, 0.5], ["Al", "18f", 0.0101, 0.8653, 0.2486]]}}, "values": {"formation_energy_eV_per_atom": 0.123, "energy_above_hull_meV_per_atom": 123, "cohesive_energy_eV_per_atom": 2.91, "band_gap_eV": 0.0, "states_at_fermi_level_per_eV_per_atom": 0.36, "unenhanced_sommerfeld_coefficient_mJ_per_K2_per_mol_of_atoms": 0.85, "density_g_per_cm3": 5.1, "volume_Å3_per_atom": 17.76, "magnetic_order": "none", "dimensions_of_bonding": 3, "is_polar": false, "nearest_neighbours_Å": {"Ga–Al": 2.62, "Zn–Al": 2.79}, "neighbours": {"Zn": "6 Al at 2.79 Å and 6 Ga at 2.80 Å [cuboctahedron]", "Ga1": "5 Al at 2.69 to 3.20 Å and 6 Ga at 2.79 to 3.12 Å", "Ga2": "3 Al (1 at 2.62, 1 at 2.74 and 1 at 2.82 Å), 6 Ga at 2.79 to 3.12 Å and 1 Zn at 2.80 Å", "Al1": "6 Ga at 2.81 Å and 6 Al at 2.82 Å [icosahedron]", "Al2": "7 Ga at 2.62 to 3.20 Å, 1 Zn at 2.79 Å and 3 Al at 2.82 Å"}, "lowest_mixture_of_other_formulas": [{"formula": "Ga", "share_of_atoms": 0.6}, {"formula": "Al", "share_of_atoms": 0.35}, {"formula": "Zn", "share_of_atoms": 0.05}], "energy_above_that_mixture_meV_per_atom": 123}, "notes_on_the_results": {"notes": ["Started from a learned potential's guess instead, DFT relaxes the crystal into another form, which isn't clearly lower.", "No moments survive from a start with parallel spins."]}, "run_times": {"relaxation_and_ground_state": ["The learned potential PET-MAD, first guess at the structure, which DFT may not use (20 atoms): 11 s on 4 vCPUs (AMD EPYC).", "r²SCAN single point, 4 runs (20 atoms): from 16 s (100 k-points, light settings) to 21 s (28 k-points, spin-polarised) on 4 vCPUs (Intel Xeon), summing to 72 s.", "r²SCAN single point, 4 runs (20 atoms): from 6 s (100 k-points, spin-polarised, light settings) to 21 s (275 k-points) on 16 vCPUs, summing to 48 s.", "r²SCAN relaxation, 5 runs (20 atoms): from 4 s (54 k-points, 2 steps) to 2.4 min (275 k-points, 15 steps) on 16 vCPUs, summing to 3.1 min.", "r²SCAN single point with band energies (20 atoms, 162 k-points, bands at 149 k-points): 15 s on 16 vCPUs (AMD EPYC).", "Together these used 72 vCPU-minutes."]}}